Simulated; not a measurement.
{"formula": "BaAu2GeSeS3", "space_group": "P1", "property": "electric field gradients and quadrupole couplings", "method": {"name": "r²SCAN+rVV10", "program": "dft", "known_error": "These runs use's own PAW data, which differ from the ground state's."}, "notes": ["The gradients are for atoms at rest. Vzz is the tensor's principal value of largest size. A coupling is the size of eQVzz/h, for the isotope's tabulated quadrupole moment Q (Stone, IAEA, INDC(NDS)-0833, 2021). A site's number counts its element's sites in the structure's order.", "Spin–orbit coupling is left out, which can move the gradients at and beside Au. In our tests it moved some heavy elements' by next to nothing, and Bi's in Bi₂Se₃ by over half."], "caution": "Some of these results are doubtful; see the notes after them.", "values": {"sites": {"Ba": {"Vzz_1e21_V_per_m2": -7.25, "asymmetry": 0.69, "isotope": "137Ba", "quadrupole_coupling_size_MHz": 41.4, "highest_NQR_line_MHz": 22.3}, "Au1": {"Vzz_1e21_V_per_m2": -44.2, "asymmetry": 0.04, "Vzz_axis": "towards a neighbouring S", "isotope": "197Au", "quadrupole_coupling_size_MHz": 585, "highest_NQR_line_MHz": 292}, "Au2": {"Vzz_1e21_V_per_m2": -43.8, "asymmetry": 0.06, "Vzz_axis": "along its bonds to S and Se", "isotope": "197Au", "quadrupole_coupling_size_MHz": 579, "highest_NQR_line_MHz": 290}, "Ge": {"Vzz_1e21_V_per_m2": 0.73, "asymmetry": 0.95, "isotope": "73Ge", "quadrupole_coupling_size_MHz": 3.45, "highest_NQR_line_MHz": 0.53}, "Se": {"Vzz_1e21_V_per_m2": -29.1, "asymmetry": 0.83}, "S1": {"Vzz_1e21_V_per_m2": -12.6, "asymmetry": 0.92, "isotope": "33S", "quadrupole_coupling_size_MHz": 21.1, "highest_NQR_line_MHz": 11.9}, "S2": {"Vzz_1e21_V_per_m2": -12.8, "asymmetry": 0.87, "isotope": "33S", "quadrupole_coupling_size_MHz": 21.5, "highest_NQR_line_MHz": 12.0}, "S3": {"Vzz_1e21_V_per_m2": -12.6, "asymmetry": 0.91, "isotope": "33S", "quadrupole_coupling_size_MHz": 21.1, "highest_NQR_line_MHz": 11.9}}}, "structure": {"cell": {"a": 6.446, "b": 6.433, "c": 6.47, "alpha": 77.91, "beta": 59.81, "gamma": 61.16}, "sites": [["Ba", "1a", 0, 0, 0], ["Au", "1a", 0.4932, 0.3255, 0.6812], ["Au", "1a", 0.5015, 0.6955, 0.3339], ["Ge", "1a", 0.9923, 0.502, 0.512], ["Se", "1a", 0.3791, 0.4968, 0.1607], ["S", "1a", 0.0283, 0.5038, 0.8389], ["S", "1a", 0.6373, 0.8373, 0.5223], ["S", "1a", 0.9596, 0.1734, 0.5017]], "relaxed_in": "r²SCAN+rVV10", "starting_structure": "a calculated one from the Open Quantum Materials Database"}, "ground_state": {"method": "r²SCAN+rVV10", "program": "dft", "energy_above_hull_meV_per_atom": 32, "magnetic_order": "none"}, "notes_on_the_results": {"notes": ["By Löwdin's projections in the DFT code, Au1's d orbitals hold 9.69 electrons, and dxy + dx²−y² − (dxz + dyz)/2 − dz² is +0.21, with z along the axis of Vzz; Au2's d orbitals hold 9.70 electrons, and dxy + dx²−y² − (dxz + dyz)/2 − dz² is +0.20, with z along the axis of Vzz. These counts move charge from anions to cations, so they compare only between sites with like neighbours, and to about 0.03 electron. A positive imbalance makes Vzz more positive, but uneven p orbitals, which aren't counted, often outweigh it.", "The gradient at Au1 and Au2 is less sure than the known error says. Those of linear gold(I) were 11 to 38% too small, and those of square-planar gold(III) up to 1.9 mm/s off, most of all where the measured one is near zero.", "Where the asymmetry is near 1, Vzz's sign and axis say little.", "The remaining notes are on the crystal's structure and ground state.", "At its size, the gap in r²SCAN+rVV10 is typically 20 to 40% too narrow, by our tests, and can be under half the real one."]}, "run_times": {"this_property": ["r²SCAN+rVV10 single point with electric field gradients (8 atoms, 6×6×6 k-mesh): 71 s on 4 vCPUs (Intel Xeon).", "r²SCAN+rVV10 single point (8 atoms, 6×6×6 k-mesh): 19 s on 16 vCPUs (AMD EPYC).", "Together these used 9.8 vCPU-minutes."]}}